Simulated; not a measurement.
{"formula": "CoIn2SnO6", "space_group": "R3", "property": "magnetic ground state among collinear orders", "method": {"name": "r²SCAN", "program": "dft", "known_error": "On insulators without a U in our tests, it told rightly whether a magnet has a net moment or is an antiferromagnet in 124 of 135, missed measured ordered moments by 0.4 μB on average, and gave an order to 9 of 22 that really have none."}, "notes": ["The moments are spins alone, and a site's is that within a sphere whose radius is about 0.4 of its atom's shortest bond.", "A label such as O1 counts that element's sites, in the structure's order.", "The values with spin–orbit coupling rest on a further run, with no atom moved and the spins started along c. All the others leave it out.", "r²SCAN puts the magnetic metals Cr, Fe and Co too low in energy beside many of their compounds, so this crystal's energy above the hull may be too high."], "caution": "Some of these results are doubtful; see the notes after them.", "structure": {"cell": {"a": 5.398, "c": 14.278}, "sites": [["Co", "3a", 0, 0, 0], ["In", "3a", 0, 0, 0.2166], ["In", "3a", 0, 0, 0.7178], ["Sn", "3a", 0, 0, 0.5062], ["O", "9b", 0.0139, 0.7125, 0.6052], ["O", "9b", 0.0209, 0.3125, 0.1068]], "relaxed_in": "r²SCAN", "starting_structure": "a calculated one from the Alexandria database"}, "values": {"magnetic_order": "antiferromagnetic", "kind_of_order_is_decided_in_this_method": true, "net_moment_μB_per_formula_unit": 0.0, "site_moments_μB": {"Co": [2.56, -2.56], "O1": [0.04, -0.04], "O2": [0.03, -0.03]}, "with_spin_orbit": {"sizes_of_spin_moments_μB": {"Co": 2.56}}, "without_it_on_the_same_k_points": {"sizes_of_spin_moments_μB": {"Co": 2.56}}, "list_of_orders": [{"order": "the ground state's order (spins opposed in 2/3 of the Co–Co pairs at 5.40 Å and 2/3 at 5.69 Å)", "energy_meV_per_magnetic_atom": -2.2}, {"order": "spins opposed in none of the Co–Co pairs at 5.40 Å and all at 5.69 Å", "energy_meV_per_magnetic_atom": -1.5}, {"order": "spins opposed in 2/3 of the Co–Co pairs at 5.40 Å and 1/3 at 5.69 Å", "energy_meV_per_magnetic_atom": -1.4}, {"order": "parallel spins", "energy_meV_per_magnetic_atom": 0}]}, "ground_state": {"method": "r²SCAN", "program": "dft", "energy_above_hull_meV_per_atom": 57}, "notes_on_the_results": {"notes": ["By their coarse meshes of k-points, the list's energies can be several meV off.", "Spins are opposed in 2/3 of the Co–Co pairs at 5.40 Å and in 2/3 at 5.69 Å. The spins form alternating (012) layers, 3.9 Å apart.", "This is the lowest state found from five collinear starts. The list's distances and energies, per Co, are from rougher runs with fewer k-points, on the structure relaxed from parallel spins. With the full k-points, and relaxed only where that promised a gain, this state lies 2.2 meV per Co below parallel spins. The list leaves out the state without moments, which lies at +1763.", "Without a U, the gap in r²SCAN of a compound with moments on an open d shell can be several times too narrow."]}}